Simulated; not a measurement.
{"formula": "BaIrIn2", "space_group": "Cmcm", "property": "phonon-limited electrical resistivity", "method": {"name": "Harmonic phonons and their coupling to the electrons by linear response in PBEsol, with spin–orbit coupling, and then the Boltzmann equation, whose result our own script scales to the converged plasma energy", "program": "dft", "known_error": "In our tests on 16 heavy metals it gave 0.6 to 1.3 times the measured resistivities, and typically 0.85 times."}, "notes": ["The mesh of phonons stands for a supercell 11 Å wide. The electrons' smearing of 0.4 eV, with which the phonons were calculated, can hide a weak charge-density wave. For the sums over the Fermi surface, the phonons and their coupling were interpolated onto a much denser mesh.", "The resistivity that is given without an axis is the inverse of the conductivity's mean over directions, the mean free path is a mean too, and the plasma energy a root mean square.", "The mean free path isn't scaled to the converged plasma energy, and its convergence with the mesh for the Fermi surface wasn't checked. With an eighth of the points on the mesh for the Fermi surface, the resistivity comes out within 1%, and the wire's differs by under 1%. The full mesh's density of states is within 3% of the converged one. The phonons' own mesh wasn't refined. At q = (0, 0, 0.5), q = (0, 1, 0), q = (0.5, 0.5, 0) and q = (0.5, 0.5, 0.5) in the reciprocal axes of the cell that is given, where a distortion would double the primitive cell, the phonons are merely interpolated, so an instability there could be missed.", "In our tests on 19 superconductors, which were without spin–orbit coupling, λ in PBEsol missed the value inferred from experiment by a factor of 1.4 on average.", "It's in PBEsol since we don't run r²SCAN's linear response with spin–orbit coupling."], "caution": "Some of these results are doubtful; see the notes after them.", "structure": {"cell": {"a": 4.476, "b": 11.678, "c": 8.054}, "sites": [["Ba", "4c", 0, 0.0513, 0.25], ["Ir", "4c", 0, 0.7816, 0.25], ["In", "8f", 0, 0.3327, 0.0559]], "relaxed_in": "r²SCAN", "starting_structure": "a measured one from the Crystallography Open Database"}, "values": {"resistivity_300K_microohm_cm": 48, "resistivity_by_axis_300K_microohm_cm": {"a": 30, "b": 89, "c": 56}, "resistivity_rise_300K_percent_per_K": 0.34, "resistivity_77K_microohm_cm": 10, "resistivity_of_8nm_wire_along_best_of_three_axes_300K_microohm_cm": 44, "current_weighted_mean_free_path_300K_nm": 5.3, "drude_lifetime_300K_fs": 10, "electronic_thermal_conductivity_by_wiedemann_franz_300K_W_per_m_K": 15, "plasma_energy_eV": 3.2, "plasma_energy_by_axis_eV": {"a": 3.9, "b": 2.4, "c": 3.0}, "root_mean_square_fermi_speed_1e6_m_per_s": 0.45, "states_of_both_spins_at_fermi_level_per_eV_per_atom": 0.48, "electron_phonon_coupling_lambda": 0.43, "transport_electron_phonon_coupling": 0.42, "phonon_energy_below_which_half_of_the_transport_coupling_lies_meV": 8.9, "phonon_energy_below_which_half_of_the_resistivity_at_77K_lies_meV": 8.2}, "ground_state": {"method": "r²SCAN", "program": "dft", "energy_above_hull_meV_per_atom": 0, "magnetic_order": "none"}, "notes_on_the_results": {"notes": ["The values aren't for the structure given, but for the one to which it relaxes again in PBEsol without spin–orbit coupling, where its volume is 4.8% smaller and its cell's proportions change by 4%.", "In μΩ cm, the resistivity is 1207 times the transport coupling, λ_tr, over the square of the plasma energy in eV, times 0.99 for how fully 300 K excites the phonons, and times 0.96 for the rest: the current favours the states that scatter least, and the bands change within kT of the Fermi level. The rise with temperature and the value at 77 K are by Ziman's formula, which at 77 K lay 10 to 80% above the full Boltzmann equation in our tests.", "The wire is a square one along a, the best of three directions at right angles, whose walls scatter every electron diffusely. Wires in other directions may differ: in our two tests on cubic metals, they gave up to 7% more in NiAl, and about twice as much in ReO₃."]}, "run_times": {"this_property": ["PBEsol single point, 2 runs (8 atoms): 6 s (48 k-points) and 15 s (480 k-points) on 4 vCPUs.", "PBEsol relaxation (8 atoms, 240 k-points, 6 steps): 24 s on 4 vCPUs (AMD EPYC).", "PBEsol+SOC DFPT electron–phonon coupling with its ground state, Boltzmann resistivity and Eliashberg equations (8 atoms, 162 k-points, 6-point q-mesh, 3,072-point fine k- and q-mesh): 4.4 h on 60 vCPUs (Intel Xeon).", "Together these used 263 vCPU-hours."]}}